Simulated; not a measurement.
{"formula": "Y3Mg3RhPt2", "space_group": "P-62m", "property": "plasma frequency and Fermi velocity", "method": {"name": "r²SCAN", "program": "Our DFT code and BoltzTraP2 26.3.1", "known_error": "In our tests on 28 metals, its plasma frequencies missed the measured ones by 13% in the median and were mostly too high, most of all in the magnets Fe and FeSn, at 1.7 and 2.6 times the measured."}, "notes": ["BoltzTraP2 interpolated the bands from 252 irreducible k-points. The sums over the Fermi surface are at 300 K, without spin–orbit coupling. The plasma frequency is Drude's, unscreened. All electrons are taken to have one mean free path λ, which isn't calculated. Correlations that make electrons heavier are left out."], "values": {"plasma_frequency_eV": 3.06, "rms_fermi_velocity_1e5_m_per_s": 3.5, "resistivity_times_mean_free_path_1e-16_ohm_m2": 19.8, "lowest_plasma_frequency_eV": 2.6, "highest_plasma_frequency_eV": 3.81, "resistivity_times_mean_free_path_along_best_axis_1e-16_ohm_m2": 11.4, "resistivity_times_mean_free_path_along_worst_axis_1e-16_ohm_m2": 31.4}, "structure": {"cell": {"a": 7.361, "c": 4.039}, "sites": [["Y", "3f", 0.4078, 0, 0], ["Mg", "3g", 0.7573, 0, 0.5], ["Rh", "1a", 0, 0, 0], ["Pt", "2d", "1/3", "2/3", 0.5]], "relaxed_in": "r²SCAN", "starting_structure": "a calculated one from the Open Quantum Materials Database"}, "ground_state": {"method": "r²SCAN", "program": "our DFT code", "energy_above_hull_meV_per_atom": 10, "magnetic_order": "none"}, "repeats": [{"of": "a sum over the Fermi surface", "report": ["Fermi surface at 300 K, on the structure that our DFT code relaxed, by BoltzTraP2 on VASP's bands in r²SCAN without spin–orbit coupling.", "The plasma frequency is 2.60 eV in the ab plane and 3.82 along c, with a root mean square of 3.06. The root-mean-square velocity is 3.50 × 10⁵ m/s. On its own k-mesh and at 300 K, this sum has 0.61 states per eV and atom at the Fermi level.", "With one mean free path for all electrons, the resistivity times that path is 31.6 × 10⁻¹⁶ Ω m² in the ab plane and 11.4 along c, with a harmonic mean of 19.8.", "Each run chooses its own uniform k-mesh, which here has 3,887 points, so part of any difference from another run may be the mesh's."], "run_times": {"this_calculation": ["BoltzTraP2, band interpolation and Boltzmann transport, 3 runs (9 atoms, 6 bands): from 5 s (56 irreducible k-points) to 6 s (252 irreducible k-points) on 4 vCPUs (AMD EPYC), summing to 17 s."]}}], "notes_on_the_results": {"notes": ["The plasma frequency is 2.60 eV in the ab plane and 3.81 along c, with a root mean square of 3.06. On their own k-mesh, these sums have 0.61 states per eV and atom at the Fermi level.", "The resistivity times λ is 31.4 × 10⁻¹⁶ Ω m² in the ab plane and 11.4 along c, with a harmonic mean of 19.8."]}, "run_times": {"this_property": ["Our DFT code, r²SCAN single point with band energies, 2 runs (9 atoms, 270 k-points): 17 s (bands at 56 k-points) and 36 s (bands at 108 k-points) on 4 vCPUs (AMD EPYC).", "Our DFT code, r²SCAN single point with band energies, 3 runs (9 atoms, 270 k-points): from 14 s (bands at 252 k-points) to 24 s (bands at 320 k-points) on 16 vCPUs (AMD EPYC), summing to 61 s.", "BoltzTraP2, band interpolation and Boltzmann transport, 3 runs (9 atoms, 6 bands): from 5 s (56 irreducible k-points) to 5 s (252 irreducible k-points) on 4 vCPUs (AMD EPYC), summing to 15 s.", "Together these used 21 vCPU-minutes."]}}